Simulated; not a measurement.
{"material": "amorphous Si₅₁La₃₆Al₁₃ oxide", "nominal_atomic_percent": {"Al": 4.72, "La": 13.07, "O": 63.7, "Si": 18.51}, "how_its_cells_were_made": "The learned potential PET-MAD-S 1.6 cooled 6 melts of about 101 atoms (starting temperature 3900 to 4200 K) at 85 to 93 K/ps, with its pressure corrected to DFT's, to 45% of their starting temperature, and then to 300 K in a few ps. VASP, in r²SCAN+rVV10 without spin, then relaxed each glass's atoms and volume at 0 K. Springs kept the hot anions from pairing. So fast a quench leaves more disorder than a real glass has, and the composition may really crystallise or unmix.", "cell": "Number 4 of 6. One cell's values scatter about the glass's.", "atoms_in_the_cell": {"Al": 5, "La": 13, "O": 65, "Si": 19}, "structure": {"method": "A learned potential's quench, last relaxed in r²SCAN+rVV10 by our DFT code.", "cubic_cell_side_angstrom": 11.333, "positions_angstrom": {"Al": [[11.22, 3.46, 7.05], [1.49, 1.55, 8.47], [5.35, 10.77, 5.9], [10.4, 1.34, 4.61], [8.11, 4.63, 7.01]], "La": [[1.53, 9.82, 10.19], [5.49, 10.51, 9.16], [7.11, 7.68, 6.87], [6.41, 2.93, 4.32], [9.95, 9.19, 4.61], [7.89, 11.13, 0.57], [2.1, 7.67, 6.37], [5.35, 2.76, 0.24], [4.87, 4.48, 7.59], [0.94, 6.15, 2.93], [2.07, 4.34, 10.09], [6.69, 6.18, 10.3], [2.12, 9.82, 2.91]], "O": [[8.8, 2.26, 5.12], [0.53, 5.44, 0.13], [5.09, 7.4, 9.04], [7.15, 2.94, 6.94], [11.31, 2.22, 5.9], [6.55, 0.51, 5.15], [0.5, 9.53, 0.85], [3.68, 5.12, 1.25], [7.21, 1.18, 2.71], [0.62, 3.06, 8.61], [4.87, 5.21, 3.68], [1.58, 0.83, 10.09], [9.06, 11.32, 4.31], [8.21, 7.45, 4.64], [0.61, 8.32, 3.6], [2.55, 1.06, 5.51], [8.61, 9.6, 6.68], [7.69, 4.92, 5.2], [11.14, 7.65, 6.28], [1.19, 0.08, 7.57], [9.39, 9.17, 11.16], [9.51, 9.64, 2.3], [7.0, 9.94, 3.39], [4.56, 10.11, 4.46], [4.99, 7.33, 0.69], [5.54, 7.74, 3.77], [8.38, 5.53, 2.68], [2.94, 6.69, 10.59], [9.45, 3.46, 7.4], [10.19, 5.79, 4.59], [6.42, 9.27, 11.21], [10.56, 7.33, 1.31], [10.14, 9.75, 8.75], [9.08, 0.79, 7.42], [0.2, 11.19, 4.91], [3.01, 2.34, 7.89], [2.97, 5.9, 8.2], [6.94, 5.41, 8.07], [2.31, 4.37, 3.32], [3.82, 9.52, 10.88], [6.04, 0.79, 10.8], [9.13, 5.71, 0.02], [3.03, 7.0, 4.36], [4.52, 2.86, 5.79], [5.79, 9.52, 7.0], [2.14, 9.81, 5.67], [4.66, 3.0, 2.54], [0.61, 2.41, 0.68], [9.19, 6.06, 7.03], [9.61, 1.19, 0.56], [5.0, 6.44, 6.04], [2.52, 7.54, 1.71], [7.16, 4.31, 0.69], [8.19, 7.79, 9.17], [2.24, 0.23, 1.23], [7.77, 10.66, 9.11], [10.78, 1.77, 2.97], [4.57, 0.49, 7.07], [4.91, 4.43, 9.9], [9.77, 3.67, 1.51], [0.37, 5.11, 6.65], [10.73, 7.4, 9.97], [3.01, 2.56, 11.25], [4.74, 9.57, 2.01], [2.65, 8.45, 8.6]], "Si": [[10.5, 2.17, 1.47], [9.51, 8.52, 9.66], [3.51, 7.16, 9.1], [10.37, 8.97, 1.18], [3.79, 4.33, 2.76], [3.65, 1.71, 6.51], [4.99, 8.99, 0.5], [8.55, 5.94, 4.24], [4.59, 6.61, 4.49], [8.6, 4.72, 1.27], [5.5, 9.31, 3.44], [10.56, 6.17, 6.21], [10.63, 6.41, 11.28], [1.45, 11.25, 5.95], [8.87, 10.57, 7.93], [7.53, 0.11, 3.89], [8.6, 2.18, 6.72], [1.88, 1.46, 0.29], [3.49, 6.68, 0.81]]}}, "density": {"method": "The volume that VASP's r²SCAN+rVV10 gave after the learned potential's quench.", "known_error": "It was 4% from the measured density (root mean square) in 45 oxide glasses and dense films.", "g_per_cm3": 4.01}, "thermal_conductivity": {"method": "Calculated by the harmonic theory of Allen and Feldman, in r²SCAN+rVV10 without spin, by our plane-wave PAW DFT code. That relaxed the cell's atoms again at its volume, to 0.003 eV/Å, and found its force constants by perturbation theory, at 500 eV and Γ. They were interpolated to 4×4×4 wavevectors, with the long-ranged forces of the Born charges. A mode's diffusivity sums its couplings to the others by the heat flux, and we gave that sum's delta function a Gaussian's standard deviation of 1.2 meV, which is four spacings of the lower half of the modes. The modes have Bose–Einstein statistics, and the structure is frozen at every temperature. Anharmonicity, the long free paths of sound waves, any electrons' heat and a film's interfaces are left out.", "known_error": "It usually reads low, and it failed its check on films. For about 55 bulk oxide glasses at room temperature, it gave a median 0.8 of the measured value, and 0.65 to 1.1 for eight in ten. About a quarter of those were measured as diffusivities, which we multiplied by our own heat capacities. For 19 oxide and nitride films the median was 0.8 too, but that range was 0.5 to 1.6, and it predicted the changes between one laboratory's films no better than assuming none. In–Zn and In–Ga–Zn oxides read 0.45 to 0.75, and no oxide of Hf or Zr could be checked. Other temperatures are nearly unchecked, and the cold values can be much lower still, as Si₃N₄'s was at 100 K.", "cautions": ["Some of these results are doubtful; see the notes after them."], "at_300_k_w_per_m_k": 0.646, "along_x_y_and_z_at_300_k_w_per_m_k": [0.576, 0.657, 0.705], "by_temperature_w_per_m_k": {"100 K": 0.355, "150 K": 0.468, "200 K": 0.547, "250 K": 0.604, "300 K": 0.646, "400 K": 0.703, "500 K": 0.737, "600 K": 0.76}, "notes_on_the_results": {"cautions": ["In this cell, some interpolated modes away from Γ are imaginary, and are left out."]}}, "dielectric_response": {"method": "Perturbation theory in r²SCAN+rVV10 by our DFT code, on a shifted 2×2×2 mesh, with the ions' part from the harmonic modes at Γ. One soft mode can dominate that part in a cell.", "known_error": "These weren't themselves checked against measurements. In 356 oxide cells both constants were a median 2% above those of a method in VASP, whose static constant erred by about 25% against measured oxides. That one was 1.6 to 1.8 times too high for five of nine films with much La or Zr, and only 0.4 to 0.6 of the four highest measured constants, those of Nb₂O₅, SrTa₂O₆, LaLuO₃ and a bismuth borate.", "electronic_dielectric_constant": 2.97, "static_dielectric_constant": 13.1, "mean_born_charges_e": {"Al": 2.75, "La": 3.95, "O": -1.94, "Si": 3.21}}, "run_times": ["r²SCAN+rVV10 relaxation, perturbation theory with a field and Allen–Feldman sums in our DFT code (102 atoms): 533 s on 16 vCPUs (AMD EPYC)."]}